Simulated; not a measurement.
{"formula": "Cu2HgGeS4", "space_group": "Pmn2_1", "property": "point defect", "of": {"defect": "Cu on Hg's site"}, "method": {"name": "DD-RSH-CAM supercell at one k-point, with the atoms held where r²SCAN left them after a search in PBEsol, and corrected for its size", "program": "VASP 6.6.1, with our DFT code for the band gap and the permittivities, and pydefect 0.10.1 for the correction", "known_error": "This sort of defect wasn't checked systematically, but donors' levels deeper than 0.1 eV were 0.4 eV from measured ones on average, and anion vacancies' 0.2 eV."}, "notes": ["Those differ slightly, which adds to the error of any difference between the runs, and can by itself fail a check.", "Charges from +1 to −3 were calculated, in a supercell of 64 atoms whose images lie 11.9 Å apart. There, at one mean-value k-point, away from Γ, VASP relaxed 15 defect structures with PBEsol, and then, with r²SCAN, the best at each charge that the defect held. A relaxation stops, often at its first step in the second functional, once it is predicted to gain under 4 meV more in the first or 8 meV in the second, and that gain is counted. One that runs out of steps may have up to 50 meV left. The size correction (after Kumagai and Oba) uses a static permittivity of 11.6 to 15.2 by axis, from our DFT code's perturbation theory with r²SCAN. That functional gives this crystal a direct gap of only 0.36 eV, so the permittivity is a rough one, from a coarse k-mesh that avoids the points of high symmetry.", "Where Cu has a partly filled d or f shell, its levels are less sure, since its structures and spins come from semilocal functionals, and a hybrid too can misplace such a shell.", "Only the nearest neighbours are listed, so longer bonds may be left out.", "The remaining notes are on the crystal's structure and ground state.", "r²SCAN puts Cu's and Ag's filled d levels too high, so such a compound's gap is typically 0.6 to 1.1 eV too narrow, and can close."], "caution": "Some of these results are doubtful; see the notes after them.", "structure": {"cell": {"a": 7.704, "b": 6.544, "c": 6.316}, "sites": [["Cu", "4b", 0.2495, 0.1698, 0], ["Hg", "2a", 0, 0.3448, 0.4947], ["Ge", "2a", 0, 0.6776, 0.0033], ["S", "2a", 0, 0.3432, 0.091], ["S", "2a", 0, 0.7088, 0.6479], ["S", "4b", 0.2297, 0.8446, 0.1382]], "relaxed_in": "r²SCAN", "starting_structure": "a calculated one from the Materials Project"}, "values": {"host_band_gap_eV": 1.59, "stable_charges": [0, -1], "transition_levels": [{"charges": "0/-1", "above_valence_band_eV": 0.79, "below_conduction_band_eV": 0.81}]}, "ground_state": {"method": "r²SCAN", "program": "our DFT code", "energy_above_hull_meV_per_atom": 1, "magnetic_order": "none"}, "notes_on_the_results": {"notes": ["VASP then ran DD-RSH-CAM on two of the defect's structures and on the perfect cell, with the atoms held. Those are the states that were stable in r²SCAN or might become so, with any other spin that lay lowest in PBEsol but that neither of the two could hold, and the hybrid hasn't tested any other charge. The valence-band top is the perfect cell's highest level, moved by r²SCAN's step from its k-point to the true top, and the gap of 1.6 eV is DD-RSH-CAM's by our DFT code. These values leave out spin–orbit coupling, which narrows the ground state's gap by 0.02 eV. DD-RSH-CAM's share of exact exchange falls from 100% at short range to 10% at long range, which is the inverse of the crystal's electronic permittivity, and is half way between at 0.4 Å. In our tests DD-RSH-CAM gives Cu₂O its measured gap, but makes those of CuCl, CuBr and CuI 0.5 to 0.8 eV too wide.", "As the Fermi level rises through the gap, the defect's charge goes from 0 to −1. (0/−1) lies 0.79 eV above the valence-band top and 0.81 eV below the conduction-band bottom. No positive state was found to be stable in the gap.", "Counting from the valence-band top, the study from r²SCAN's energies, in HSE06's gap of 1.2 eV, has (0/−1) shallow, about 0.051 eV from the valence-band top by a hydrogen-like model.", "At a charge of −1, it has 4 S at 2.33 to 2.37 Å, where Hg had 4 S at 2.55 to 2.59 Å. At a charge of 0, with one unpaired electron and 89% of the atoms' spin on one Cu, it has 4 S at 2.32 to 2.37 Å, where Hg had 4 S at 2.55 to 2.59 Å.", "Another form of this crystal is 2 meV per atom lower, so this one may be unstable to a distortion that this supercell can't hold."]}, "run_times": {"this_property": ["Our DFT code, r²SCAN DFPT permittivity and Born charges with their ground state (16 atoms, 120 k-points, further k-points of its own for the field's response): 2.3 min on 16 vCPUs (AMD EPYC).", "Our DFT code, RPA@r²SCAN dielectric matrix at one q-point with its ground state (16 atoms, 2 k-points, 1,328 empty bands, 150 eV screening cutoff): 35 s on 16 vCPUs (AMD EPYC).", "Our DFT code, DD-RSH-CAM single point (16 atoms, 54 k-points): 4.4 min on 16 vCPUs (AMD EPYC).", "Our DFT code, DD-RSH-CAM's screened stand-in single point with band energies (16 atoms, 54 k-points, bands at 1 k-point): 3.9 min on 16 vCPUs (AMD EPYC).", "Our DFT code, r²SCAN single point (16 atoms, 36 k-points): 14 s on 4 vCPUs (AMD EPYC).", "Our DFT code, HSE06 single point with band energies (16 atoms, 54 k-points, bands at 1 k-point): 3.7 min on 16 vCPUs (AMD EPYC).", "Our DFT code, r²SCAN single point with band energies (16 atoms, 64 k-points, bands at 4 k-points): 24 s on 4 vCPUs (AMD EPYC).", "Our DFT code, r²SCAN DFPT permittivity and Born charges with their ground state (16 atoms, 36 k-points): 5.1 min on 16 vCPUs (AMD EPYC).", "Our DFT code, r²SCAN DFPT Γ-point phonons with their ground state (16 atoms, 36 k-points): 39 min on 16 vCPUs (AMD EPYC).", "pydefect, finite-size charge corrections, 16 runs: 1 to 3 s each on 4 vCPUs, summing to 39 s.", "Its runs, timed or not, include those on the perfect crystal, and the semilocal search for the defect's structures."]}}